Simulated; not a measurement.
{"formula": "Ca2Ni3Ga4", "space_group": "Fmmm", "property": "electric field gradients and quadrupole couplings", "method": {"name": "r²SCAN", "program": "our DFT code", "known_error": "In our tests on 74 crystals, 83 quadrupole couplings of various elements lay typically 10% from the measured ones, and within 25% four times in five, though small ones can be far off."}, "notes": ["The gradients are for atoms at rest. Vzz is the tensor's principal value of largest size. A coupling is the size of eQVzz/h, for the isotope's tabulated quadrupole moment Q (Stone, IAEA, INDC(NDS)-0833, 2021). A site's number counts its element's sites in the structure's order."], "caution": "Some of these results are doubtful; see the notes after them.", "structure": {"cell": {"a": 5.29, "b": 9.098, "c": 12.609}, "sites": [["Ca", "8i", 0, 0, 0.3712], ["Ni", "4a", 0, 0, 0], ["Ni", "8e", 0.25, 0.25, 0], ["Ga", "16m", 0, 0.1732, 0.1513]], "relaxed_in": "r²SCAN", "starting_structure": "a calculated one from the Alexandria database"}, "values": {"sites": {"Ca": {"Vzz_1e21_V_per_m2": -1.49, "asymmetry": 0.85, "isotope": "43Ca", "quadrupole_coupling_size_MHz": 1.47, "highest_NQR_line_MHz": 0.29}, "Ni1": {"Vzz_1e21_V_per_m2": -1.63, "asymmetry": 0.56, "isotope": "61Ni", "quadrupole_coupling_size_MHz": 6.38, "highest_NQR_line_MHz": 3.35}, "Ni2": {"Vzz_1e21_V_per_m2": -0.37, "asymmetry": 0.5, "isotope": "61Ni", "quadrupole_coupling_size_MHz": 1.47, "highest_NQR_line_MHz": 0.765}, "Ga": {"Vzz_1e21_V_per_m2": -5.66, "asymmetry": 0.05, "Vzz_axis": "at 34° to its shortest bond (to Ni)", "isotope": "69Ga", "quadrupole_coupling_size_MHz": 23.4, "highest_NQR_line_MHz": 11.7}}}, "ground_state": {"method": "r²SCAN", "program": "our DFT code", "energy_above_hull_meV_per_atom": 125, "magnetic_order": "none"}, "notes_on_the_results": {"notes": ["Among the atoms of Ga, Vzz lies along 2 different directions.", "By Löwdin's projections, Ga's p orbital along the axis of Vzz holds 0.84 electrons, and the two across it 0.73 each on average. These counts move charge from anions to cations, so they compare only between sites with like neighbours, and to about 0.03 electron. In our tests an imbalance of under 0.2 electron followed the gradient poorly.", "The gradient at Ni1 and Ni2 is less sure than the known error says. In our repeats of gradients over 0.3 × 10²¹ V/m² that passed our other checks, our DFT code's and VASP's sizes differed by over a quarter at 17 of 48 sites of Ni and 12 of 44 of Ir, against 4% of all others.", "At Ca, Ni1 and Ni2, a coarser mesh of k-points may change the gradient by up to a quarter, or by 0.04 × 10²¹ V/m² where it is small.", "Where the asymmetry is near 1, Vzz's sign and axis say little."]}, "run_times": {"this_property": ["Our DFT code, r²SCAN single point with electric field gradients, 2 runs (9 atoms): 18 s (2,916 k-points) and 22 s (1,323 k-points) on 16 vCPUs.", "Our DFT code, r²SCAN single point (9 atoms, 576 k-points): 80 s on 4 vCPUs (Intel Xeon).", "Together these used 16 vCPU-minutes."]}}